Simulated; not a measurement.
{"fragment": "cyclo[CH2CH2CHCHCH]", "formula": "C5H7", "face": "Mo₅Si₃(110)", "about": "Part of a network of reactions for the thermal atomic layer deposition of Mo5Si3 on itself. The slab was cut from the crystal at rev-vdW-DF2's lattice (a = 9.661, c = 4.905 Å), and is 6.8 Å thick, with its lowest 39% of atoms held and Si outermost. In rev-vdW-DF2 it had the lowest surface energy of 18 endings of 3 low-index faces that aren't polar, each in its smallest cell, at chemical potentials midway between those of the film's equilibria with its two neighbouring solids. In rev-vdW-DF2's tests of this slab with Cl, CO and an adatom, a finer k-mesh than the energies' moved an energy of adsorption by up to 0.01 eV (0.7%), a wider cell (where the site was the same) by 0.010 eV (0.5%), and more held layers by 0.11 eV (5.8%), where the percentages are of those energies' mean size.", "method": "Plane-wave PAW DFT. rev-vdW-DF2 made the structures and vibrations, from starts that learned potentials proposed, and r²SCAN+rVV10, optB88-vdW and RPBE are single points on those structures. optB88-vdW is close kin to rev-vdW-DF2, so their agreement shows little, and RPBE has no dispersion, so it binds large fragments too weakly. A star marks what is adsorbed. Each fragment is alone in its cell on a clean face, where a film that grows is crowded and rough. Energies are electronic, with no zero-point energy unless they say so. The slab is Mo30Si24, with its lowest 21 atoms held, in a cell of 1.01 nm² by 25 Å, with a dipole correction. Its k-mesh is 2×2 shifted for structures and 3×3 for energies, which are extrapolated from a Gaussian smearing of 0.2 eV. Each energy had a search for lower electronic states. rev-vdW-DF2's also tested for a magnet, and the other methods have spin only where it found one. Free molecules and solids were relaxed in rev-vdW-DF2 too, in cells and meshes of their own, and each method has one cutoff for them and the slab. Atoms count as bonded within 1.22 times the sum of their covalent radii plus 0.1 Å, and hollows of different stacking aren't told apart. Wavenumbers are with the slab held still, so by the reduced mass the stretch of a bond to one of its atoms is too low, by up to about half where that atom is much the lighter.", "search": "The learned potential PET-MAD relaxed 112 starts, which were made by docking it at random sites. It then tried 96 changes to the lowest. Another learned potential relaxed 144 more starts. DFT relaxed 5 of the proposed structures.", "known_errors": ["Against 9 binding energies of H, O and small molecules on Ru, Rh and Ir, derived from measurements, the mean absolute error was 0.33 eV (29% of the mean size) in rev-vdW-DF2, 0.49 (43%) in r²SCAN+rVV10, 0.33 (29%) in optB88-vdW and 0.29 (25%) in RPBE. In rev-vdW-DF2, all of them were too strong. RPBE's error is mostly that of NH₃ and two alkanes, which it binds too weakly or not at all. In rev-vdW-DF2, 7 differences between them of over 0.2 eV (0.61 on average) were 25% off, and 100% had the right sign. So rev-vdW-DF2 missed our pass mark (0.2 eV and 25%, with differences under 50% off and 85% right in sign). Trends between faces are barely tested. No measured case had a halogen, a precursor or a large ligand, or was on Mo or a compound.", "A random 75 early fragments were searched again, about three times as hard and from another seed. In rev-vdW-DF2 that found a state over 0.1 eV lower (3% of a mean formation energy) in 6 of them, by at most 0.8 eV. The larger ones among them had had about 50 to 65 starts on PET-MAD, where later ones have 112."], "first_starts_that_became_something_else_on_PET-MAD": {"[CH]1[CH]2[CH2][CH2][CH]12*": 1, "cyclo[CCHCH2CH2CH]* + H*": 1}, "formation_energy_eV": {"reaction": "5 CH4(g) → cyclo[CH2CH2CHCHCH]* + 6.5 H2(g)", "rev-vdW-DF2": 4.13, "r²SCAN+rVV10": 4.69, "optB88-vdW": 4.14, "RPBE": 5.77, "range": "1.64 eV, 35% of their mean size (0.56 eV without RPBE)", "signs": "agree"}, "in_rev-vdW-DF2": {"bonded": "C to 1 Si (×2); C to 1 Mo", "bonds_to_the_slab_Å": {"C1–Si(s)": [1.91], "C3–Mo(s)": [2.31], "C11–Si(s)": [1.91]}, "own_bonds_Å": {"C1–C3": 1.55, "C3–C5": 1.55, "C5–C8": 1.55, "C1–C11": 1.54, "C8–C11": 1.54}, "bader_charge_e": -1.48, "bader_charges_e": {"C1": -0.64, "C3": -0.26, "C5": 0.03, "C8": 0.03, "C11": -0.61}, "work_function_eV": {"clean": 4.92, "with_it": 4.45}, "d_band_centre_of_the_bonded_atoms_when_clean_eV": -0.32, "largest_move_of_a_slab_atom_Å": 0.16, "poses_and_their_eV_above_it_on_the_structures_mesh": [["C to 1 Si (×2); C to 1 Mo", 0.0], ["C to 2 Mo; H to 1 Mo; C to 1 Mo; C to 1 Si", 0.21], ["C to 1 Si", 0.36]], "structure_Å": "C1 0.00 0.00 1.70; H2 -0.55 0.35 2.59; C3 1.24 0.85 1.33; H4 1.05 1.91 1.52; C5 2.37 0.30 2.24; H6 2.48 0.96 3.13; H7 3.36 0.30 1.75; C8 1.93 -1.12 2.67; H9 1.71 -1.14 3.75; H10 2.71 -1.88 2.49; C11 0.64 -1.39 1.88; H12 -0.03 -2.14 2.34; Si(s) -0.98 -0.04 0.06; Mo(s) 1.48 0.66 -0.96; Si(s) 0.95 -1.86 0.06"}, "run_times": ["a search for a fragment's poses with the learned potential PET-MAD (66 atoms): 666 s on 16 vCPUs (Intel Xeon).", "relaxations with a learned potential, and not DFT (66 atoms): 26 s on one shared H100.", "rev-vdW-DF2 relaxation of a slab, 6 runs (54 to 66 atoms): 20 to 215 s each on 16 vCPUs (AMD EPYC, Intel Xeon).", "rev-vdW-DF2 single point on a slab, with a search for lower electronic states, 3 runs (54 to 66 atoms): 17 to 394 s each on 16 vCPUs (AMD EPYC, Intel Xeon).", "r²SCAN+rVV10 single point on a slab, with a search for lower electronic states, 2 runs (54 to 66 atoms): 51 to 123 s each on 16 vCPUs (AMD EPYC).", "optB88-vdW single point on a slab, with a search for lower electronic states, 2 runs (54 to 66 atoms): 38 to 41 s each on 16 vCPUs (AMD EPYC, Intel Xeon).", "RPBE single point on a slab, with a search for lower electronic states, 2 runs (54 to 66 atoms): 28 to 41 s each on 16 vCPUs (AMD EPYC, Intel Xeon).", "rev-vdW-DF2 force constants of an adsorbate by finite differences in the DFT code, 2 runs (66 atoms): 395 to 1,217 s each on 16 vCPUs (AMD EPYC, Intel Xeon)."]}